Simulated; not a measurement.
{"material": "amorphous Ge₅₂Si₂₅La₂₃ oxide", "family": "optical oxide films and glasses", "design": {"base": "Ge", "second": "Si", "second_percent": 25, "third": "La", "third_percent": 23, "fourth": null, "fourth_percent": 0}, "nominal_atomic_percent": {"Ge": 18.02, "La": 7.97, "O": 65.34, "Si": 8.67}, "method": "One cell of this glass, which learned potentials quenched from the melt and DFT then relaxed. One cell's values scatter about the glass's. Springs kept the hot anions from pairing. So fast a quench leaves more disorder than a real glass has, and the composition may really crystallise or unmix. VASP then calculated the cells in r²SCAN+rVV10 at one k-point, without spin. A cell counts as relaxed if no force is over 0.15 eV/Å. A learned potential proposes how the ions follow a strain or a field, and directions in which it slides are pinned. That can leave one cell's modulus a fifth too high. The moduli are Voigt's averages, an upper bound. Neighbours are counted within 1.32 times the cation's usual distance to its three nearest anions, and their means are over the cations. The mean bond length averages each kind of bond's median. The formation energy is from the elements' crystals and molecules, whose runs had their own cutoff and k-meshes, with no correction. The electrons' responses are plain r²SCAN's. The spectrum is of independent electrons on a finer mesh, with the empty bands raised by HSE06's shift. Tauc's line is fitted where α is 30,000 to 200,000 per cm, and no gap is given where it ends well below the cells' lowest transitions. The index is at 633 nm, from ε∞ in a finite field, with that spectrum's dispersion.", "check_against_measurements": {"summary": "Against measurements on dense films and bulk glasses of oxides and oxynitrides, this method's mean error, and its root-mean-square error in a change, were: density 1% low and 5% (45 cases); Young's modulus 18% low and 21% (29 cases); index 1% high and 3% (34 cases); dielectric constant κ 3% low and 37% (76 cases); Tauc gap 13% low and 23% (31 cases, and 1 with no value). Over amorphous materials of all sorts, they were 1% high and 2% for 50 bond lengths, and 1% high and 13% for 53 coordination numbers. No formation energy or thermal conductivity was compared.", "properties": {"density": {"bar": "met", "least_change_taken_as_resolved": "12%"}, "Young's modulus": {"bar": "missed, with an error in a change of 21% (23% among films), against a bar of 11% and 64% for predicting no change", "least_change_taken_as_resolved": "26%"}, "refractive index": {"bar": "missed, with an error in a change of 4.1% among films, against a bar of 3.5% and 19% for predicting no change", "least_change_taken_as_resolved": "7%"}, "dielectric constant κ": {"bar": "missed, with an error in a change of 37% (45% among films), against a bar of 15% and 90% for predicting no change", "least_change_taken_as_resolved": "57%"}, "Tauc gap": {"bar": "missed, with an error in a change of 23%, against a bar of 9% and 39% for predicting no change", "least_change_taken_as_resolved": "26%"}, "mean bond length": {"bar": "missed, with an error in a change of 2.7% among films, against a bar of 2% and 22% for predicting no change", "least_change_taken_as_resolved": "4%"}, "mean coordination number": {"bar": "missed, with an error in a change of 13% (15% among films), against a bar of 10% and 69% for predicting no change", "least_change_taken_as_resolved": "17%"}}}, "atoms_in_the_cell": {"Ge": 18, "La": 8, "O": 64, "Si": 8}, "density_g_per_cm3": 4.374, "youngs_modulus_gpa": 73.93, "mean_coordination": 4.882, "mean_bond_length_angstrom": 2.009, "formation_energy_ev_per_atom": -2.494, "static_dielectric_constant": 10.076, "refractive_index": 1.756, "tauc_gap_ev": 5.246, "bulk_modulus_gpa": 58.37, "shear_modulus_gpa": 28.68, "electronic_dielectric_constant": 3.023, "hse06_gap_between_levels_at_gamma_ev": 4.902, "failures": [], "structure_from_the_learned_potential": {"cubic_cell_side_angstrom": 11.257, "positions_angstrom": {"Ge": [[2.423, 7.472, 4.604], [0.119, 5.864, 3.303], [4.239, 8.864, 2.724], [4.179, 3.065, 5.31], [10.458, 3.032, 5.536], [2.186, 4.15, 1.282], [8.957, 7.913, 3.281], [4.978, 3.741, 10.677], [0.553, 1.912, 2.692], [2.726, 9.04, 8.616], [11.034, 8.499, 7.51], [7.008, 8.594, 0.99], [0.267, 5.475, 7.657], [2.742, 3.848, 8.123], [6.362, 6.76, 10.386], [0.007, 5.5, 10.837], [8.393, 5.137, 4.567], [2.978, 11.059, 10.788]], "La": [[3.011, 6.916, 11.03], [4.365, 1.493, 2.338], [7.432, 1.276, 5.852], [7.896, 8.294, 6.786], [0.861, 9.454, 1.922], [5.393, 5.594, 2.69], [2.282, 11.041, 5.152], [6.625, 4.542, 7.553]], "O": [[10.64, 5.531, 9.16], [6.965, 0.793, 9.721], [2.948, 8.45, 1.601], [2.931, 3.543, 6.433], [4.7, 0.234, 10.9], [11.205, 10.039, 6.594], [2.847, 7.692, 6.281], [8.503, 8.971, 1.96], [6.827, 6.589, 8.76], [1.079, 8.612, 8.671], [1.577, 2.749, 8.843], [5.987, 3.32, 1.561], [4.796, 5.791, 6.697], [1.959, 5.427, 8.175], [10.184, 1.294, 5.914], [0.616, 7.06, 0.091], [6.935, 10.133, 0.146], [8.753, 3.439, 5.395], [2.991, 9.344, 10.32], [3.69, 3.033, 0.345], [5.88, 8.316, 2.359], [5.822, 10.942, 6.379], [6.579, 3.367, 10.031], [3.674, 1.535, 4.579], [5.711, 9.955, 8.912], [1.552, 6.023, 4.304], [0.021, 6.938, 6.679], [8.703, 10.849, 7.081], [0.741, 0.259, 3.216], [3.718, 7.543, 8.598], [7.638, 7.044, 0.326], [2.114, 2.626, 2.21], [9.527, 8.393, 8.278], [6.727, 1.585, 3.388], [10.931, 0.752, 8.387], [10.678, 7.446, 2.817], [10.884, 2.087, 1.199], [0.178, 2.882, 4.1], [3.493, 10.129, 7.466], [5.366, 8.042, 11.039], [4.279, 3.93, 8.989], [7.121, 4.202, 3.683], [1.751, 1.022, 6.865], [5.252, 5.463, 11.059], [3.271, 5.47, 1.642], [10.163, 5.189, 4.345], [2.069, 0.284, 9.399], [8.934, 2.28, 10.643], [7.845, 5.938, 6.024], [11.213, 3.984, 6.786], [0.608, 4.819, 2.026], [8.621, 2.966, 1.946], [4.319, 4.024, 3.872], [8.94, 8.671, 4.814], [5.687, 2.873, 6.183], [4.045, 7.478, 3.879], [7.973, 6.454, 3.313], [1.58, 4.588, 10.907], [2.269, 11.255, 1.053], [9.96, 4.527, 0.262], [4.091, 10.458, 3.314], [5.345, 8.416, 6.813], [7.977, 2.541, 8.055], [1.621, 8.917, 4.071]], "Si": [[7.701, 2.213, 9.594], [10.223, 0.087, 7.052], [5.144, 9.961, 7.381], [4.221, 7.193, 7.048], [7.158, 2.93, 2.625], [9.623, 2.994, 0.672], [1.25, 1.236, 8.353], [6.076, 10.836, 10.237]]}}, "structure_relaxed_by_dft": {"cubic_cell_side_angstrom": 11.166, "positions_angstrom": {"Ge": [[2.335, 7.398, 4.594], [0.114, 5.774, 3.285], [4.205, 8.788, 2.748], [4.071, 2.99, 5.288], [10.358, 3.012, 5.49], [2.23, 4.09, 1.224], [8.873, 7.863, 3.304], [5.091, 3.649, 10.771], [0.536, 1.883, 2.638], [2.686, 9.019, 8.583], [10.914, 8.426, 7.524], [6.97, 8.571, 1.002], [0.261, 5.441, 7.636], [2.75, 3.829, 8.179], [6.445, 6.683, 10.328], [0.017, 5.57, 10.846], [8.286, 5.037, 4.486], [3.004, 11.05, 10.683]], "La": [[3.104, 6.852, 10.917], [4.25, 1.406, 2.351], [7.376, 1.202, 5.696], [7.794, 8.141, 6.816], [0.811, 9.252, 1.774], [5.318, 5.593, 2.772], [2.085, 10.93, 5.119], [6.46, 4.439, 7.498]], "O": [[10.585, 5.628, 9.156], [7.118, 0.722, 9.592], [2.965, 8.36, 1.581], [2.905, 3.505, 6.477], [4.703, 0.413, 10.608], [11.116, 9.959, 6.592], [2.739, 7.684, 6.269], [8.437, 8.975, 2.014], [6.789, 6.518, 8.665], [1.056, 8.524, 8.688], [1.57, 2.723, 8.885], [5.905, 3.174, 1.361], [4.688, 5.748, 6.596], [1.96, 5.411, 8.123], [10.11, 1.256, 5.844], [0.641, 7.144, 0.191], [6.786, 10.136, 0.221], [8.64, 3.34, 5.24], [3.059, 9.315, 10.273], [3.612, 3.004, 0.338], [5.854, 8.249, 2.388], [5.741, 10.878, 6.267], [6.595, 3.272, 9.884], [3.498, 1.491, 4.563], [5.721, 9.869, 8.799], [1.534, 5.902, 4.317], [11.135, 6.889, 6.637], [8.592, 10.729, 7.016], [0.639, 0.211, 3.108], [3.693, 7.515, 8.543], [7.76, 7.122, 0.259], [2.102, 2.624, 2.243], [9.418, 8.351, 8.322], [6.628, 1.516, 3.25], [10.757, 0.777, 8.365], [10.572, 7.359, 2.808], [10.887, 2.148, 1.094], [0.192, 2.857, 4.064], [3.445, 10.104, 7.419], [5.407, 7.951, 10.979], [4.283, 3.977, 9.044], [7.074, 4.126, 3.463], [1.66, 1.05, 6.838], [5.395, 5.395, 11.08], [3.303, 5.422, 1.623], [10.071, 5.115, 4.347], [1.944, 0.209, 9.344], [9.042, 2.338, 10.371], [7.68, 5.817, 5.936], [11.018, 3.93, 6.827], [0.629, 4.829, 1.943], [8.538, 2.804, 1.774], [4.28, 3.927, 3.838], [8.864, 8.572, 4.861], [5.615, 2.77, 6.094], [3.986, 7.414, 3.916], [7.896, 6.395, 3.267], [1.586, 4.649, 10.795], [2.397, 0.042, 1.09], [9.836, 4.593, 0.303], [4.037, 10.358, 3.391], [5.265, 8.358, 6.716], [7.952, 2.507, 7.852], [1.533, 8.804, 3.976]], "Si": [[7.756, 2.179, 9.403], [10.102, 0.087, 7.019], [5.084, 9.907, 7.289], [4.135, 7.151, 6.984], [7.087, 2.829, 2.452], [9.599, 3.008, 0.568], [1.172, 1.249, 8.33], [6.079, 10.799, 10.1]]}}, "run_times": ["melt and quench on the learned potential PET-MAD-S 1.6 (with VASP's single points, to correct its pressure), 6 runs (98 to 101 atoms): 8,982 to 15,636 s each on 4 vCPUs (AMD EPYC, Intel Xeon).", "r²SCAN+rVV10 relaxation in VASP, 6 runs (98 to 101 atoms): 632 to 3,000 s each on 16 vCPUs (AMD EPYC, Intel Xeon).", "r²SCAN response to a field in VASP, 4 runs (98 to 101 atoms): 2,299 to 5,054 s each on 16 vCPUs (AMD EPYC, Intel Xeon).", "r²SCAN+rVV10 force constants in VASP, 4 runs (98 to 101 atoms): 1,823 to 2,235 s each on 16 vCPUs (AMD EPYC, Intel Xeon).", "r²SCAN+rVV10 elastic constants in VASP, 6 runs (98 to 101 atoms): 2,272 to 6,021 s each on 16 vCPUs (AMD EPYC, Intel Xeon).", "HSE06 levels in VASP, 4 runs (98 to 101 atoms): 452 to 561 s each on 16 vCPUs (AMD EPYC, Intel Xeon).", "r²SCAN optical spectrum in VASP, 4 runs (98 to 101 atoms): 707 to 1,950 s each on 16 vCPUs (AMD EPYC, Intel Xeon).", "r²SCAN response to a field in VASP (again, by damped steps, as the Born charges had missed their sum rule) (98 atoms): 2,429 s on 16 vCPUs (Intel Xeon)."]}